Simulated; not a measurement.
{"subject": "CdTe with As on 6.25% of the Te sites (9.0×10²⁰ cm⁻³)", "series": ["Dopants on 6.25% of the Te sites of CdTe (9.0×10²⁰ cm⁻³)", "As on Te in CdTe"], "host": {"name": "CdTe", "space_group": "F-43m", "conventional_vectors_ang": {"a": [6.517, 0.0, 0.0], "b": [0.0, 6.517, 0.0], "c": [0.0, 0.0, 6.517]}, "about": "Its lattice was relaxed beforehand in our DFT code, with r²SCAN+rVV10.", "conduction_edge_at": "Γ", "valence_edge_at": "Γ"}, "cell": {"about": "One neutral dopant in a periodic cell with the undoped lattice, so the dopants form an ordered array, all of them substitutional, with no pairs, clusters or compensating defects. It doesn't show whether so much can be dissolved, or how much of it would be active in a real sample. In particular, one neutral dopant can't form a negative DX centre by taking another's electron.", "formula": "Cd16Te15As", "nearest_dopants_apart_ang": 11.3, "vectors_ang": [[-6.517, 6.517, 6.517], [6.517, -6.517, 6.517], [6.517, 6.517, -6.517]]}, "structure": {"method": "r²SCAN in VASP 6.6.1 (our patched build), on a k-mesh of 3×3×3, through Γ, with our own optimiser. PBEsol first relaxed 6 starts with no symmetry in a cell of 64 atoms: the dopant on its site, with its neighbours moved out or in, with a bond broken in either of two ways, and shaken. r²SCAN then relaxed the lowest few there, each with the symmetry that it nearly had, and the best once more with no symmetry and a bond stretched. The lowest, and up to three others that might be lower at this concentration, were then relaxed in this cell. A form with less symmetry is taken only if it's lower by about 0.03 eV. In r²SCAN, a dopant whose valence differs from the replaced atom's began with a moment, and unless one is given lost it, or was lower without it. A hybrid's own relaxation, which wasn't run, might trap a carrier that this leaves free.", "site": "Te site, beside 4 Cd", "point_group": "-43m", "keeps_the_site's_symmetry": true, "dopant's_move_ang": 0.0, "bonds_ang": ["Cd 2.592", "Cd 2.592", "Cd 2.592", "Cd 2.592"], "the_replaced_atom's_bonds_ang": ["Cd 2.822", "Cd 2.822", "Cd 2.822", "Cd 2.822"], "atoms_near_the_dopant_ang": ["As 0.000 0.000 0.000", "Cd -1.497 1.497 1.497", "Cd -1.497 -1.497 -1.497", "Cd 1.497 -1.497 1.497", "Cd 1.497 1.497 -1.497"]}, "lattice_strain": {"method": "r²SCAN in VASP 6.6.1 (our patched build): the doped cell's stress, less the undoped cell's and corrected for the plane waves' cutoff and the forces left on its atoms, over the host's stiffness. This is the strain that would free the cell, to first order, averaged over the dopant's orientations. It includes the free carriers' own effect. The bands below are at the undoped lattice, and the gap's further change is the undoped host's under this strain, in r²SCAN.", "known_error": "Against measured lattices, for 17 dopants in Si, Ge, diamond, GaAs, GaSb and two oxides, the median error in the strain over the dopants' density was 0.25 Å³, or 9%, with every sign right, which passed our check. In those oxides, Nb's in SrTiO₃ was 1% too large, and Sn's in In₂O₃ 37% too small. It has no layered host.", "mean_linear_strain_percent": -0.493, "linear_strain_over_the_dopants'_density_ang3": -5.45, "gap's_further_change_eV": 0.048}, "bands": {"method": "Each method is a self-consistent run in VASP 6.6.1 (our patched build) on the structure above, with a Gaussian smearing of 0.08 eV and no spin–orbit coupling. Our own script unfolds its orbitals by projecting them on the host's Bloch states. A doped cell's band edge is where most of the weight of the host's edge state has gone, so the dopant's own states may lie in the gap beyond it. Where the dopant splits degenerate states, an edge or valley is the mean of those that fold onto one k-point of the cell. Changes are from the same cell with no dopant, and an edge's own shift is against the mean potential at the cores of the host's atoms beyond the dopant's neighbours. A share on an atom is that of the weight within all the atoms' spheres. Carriers count as free where over half of their orbital (or 35%, if that gives a whole number of them) lies on the host's few states nearest the edge, or nearly all on its nearest dozen, and the edge itself holds some. Two filled orbitals that share one such state evenly count as one. The plane waves reach 330 eV, with the PAW files As_GW, Cd_GW and Te_GW. The undoped host's Fermi surface for that many carriers comes from fine k-meshes of its primitive cell, in the same method, at 0 K, and gives the rigid bands' values. The unfolded band's shift and slope at 4 pairs of k-points then give the values with the dopant, and those with the same carriers in a uniform background in its place. Those points lie away from the array's Bragg planes, on HSE06's surface for the nearest of 0.5, 1, 2 or 3 carriers in the cell. An ordered array also slows an orbital just by mixing in the host's states that it folds nearby, as a random alloy wouldn't. So the slope is divided by that which the same mixture of up to 14 of the nearest would have in the rigid bands. The Fermi level and the edges keep the array's repulsion between those states, except among nearly level ones, whose mean is taken. The optical mass is ne²/ε₀ωp², with ωp unscreened, so a measured plasma edge lies lower by about √ε∞. It has no enhancement by phonons. None of these functionals has the carriers' dynamical screening, which narrows a real doped crystal's gap, and only the hybrid has part of their exchange. The absorption edge is the lowest vertical transition that the carriers don't block, whether or not it's allowed, with no excitons or band tails. The band that holds no carriers is taken to shift as its edge does. The array folds host states near the valence edge onto each other, and the dopant's self-consistent potential mixes them. The scattering potential is the root-mean-square matrix element between those that first become nearly level, about 0.19 eV from the edge and 0.68 Å⁻¹ apart, times the cell's volume. Where a second band is nearly level at the same wavevector, the mean includes the element with it too, which may be zero by symmetry. In the Born approximation the rate of scattering between them goes as its square. It isn't a mobility, and says nothing of scattering between other states. It's left out where the dopant mixes them strongly with further levels.", "known_error": "The masses missed our check against measured plasma energies: for 10 pairs of host and dopant, HSE06's median error was 32%, and the meta-GGAs' 19 to 34%. In HSE06, Mo in In₂O₃ got no mass, and counts as a miss. P in Ge was within 1%, Sn in In₂O₃ about 10% too light, C in GaAs 45% too heavy, and Nb in SrTiO₃ 65% too light. Two labs' masses for Al in ZnO themselves differ by a factor of 1.8. The rise of the absorption edge, or of the Fermi level over the valence edge, missed our check: for 10 donors in oxides and GaN, HSE06's was always above the measured one, by a median of 0.24 eV, or 82%, and the meta-GGAs' by 0.23 to 0.29 eV. It had the right order in 39 of the 41 pairs of one lab's samples that differ by over 0.05 eV. The gap's narrowing by carriers missed our check: for Si in β-Ga₂O₃ and Zn in GaAs, HSE06 gave only about 12% of that inferred from measurements, and the meta-GGAs about 5%. In our tests on F in ZnO and Al in Si, a cutoff of 620 eV with finer grids moved the meta-GGAs' change of gap, Fermi level and mass by at most 1%. For Al in 54 atoms of Si, a finer k-mesh moved HSE06's by 3%, 1% and under 1%. The array's shape matters. For 147 dopants in two shapes of cell, scaled to one concentration, r²SCAN's change of gap differed by a median of 0.012 eV (28% of it), and for one in ten by over 0.04 eV, or more than its own size. Between two shapes of cell, for 120 donors and acceptors in r²SCAN, the dopant's effect on the Fermi level differed by a median of 0.006 eV (2% of its depth), and for one in ten by over 0.04 eV (9%). Its effect on the mass differed by under 4% of the mass for nine in ten. ", "HSE06, a screened hybrid": {"k_mesh": "2×2×2, shifted off Γ", "spin": "It was run without spin.", "outcome": "Each dopant gives 1 free hole to the host's valence band, or 9.0×10²⁰ cm⁻³.", "undoped_gap_eV": 1.541, "gap_change_eV": -0.123, "conduction_edge": {"shift_eV": 0.012, "weight_kept_percent": 100, "on_the_dopant_percent": 3.2}, "valence_edge": {"shift_eV": 0.134, "weight_kept_percent": 95, "on_the_dopant_percent": 7.9}, "free_holes": {"with_the_dopant": {"fermi_level_below_the_valence_edge_eV": 0.185, "fermi_level_below_the_conduction_edge_eV": 1.604, "absorption_edge's_rise_eV": 0.232, "optical_mass_in_electron_masses": 0.598, "unscreened_plasma_energy_eV": 1.44}, "undoped_in_a_uniform_background": {"gap_change_eV": 0.003, "fermi_level_below_the_valence_edge_eV": 0.209, "absorption_edge's_rise_eV": 0.382, "optical_mass_in_electron_masses": 0.61, "unscreened_plasma_energy_eV": 1.43}, "undoped_with_rigid_bands": {"fermi_level_below_the_valence_edge_eV": 0.206, "absorption_edge's_rise_eV": 0.376, "optical_mass_in_electron_masses": 0.609, "unscreened_plasma_energy_eV": 1.43, "states_at_the_fermi_level_per_eV_cm3": 6.9e+21}}, "band_at_the_fermi_surface": {"slope_over_the_undoped_band's": 1.02, "at_each_pair_of_k_points": [1.02, 1.02, 1.02, 1.02], "with_only_the_seven_nearest_put_down_to_the_array": 1.01, "with_the_array's_own_slowing": 0.95, "weight_kept_percent": 82, "on_the_dopant_percent": 10.0, "mostly_in_its_shell": "p", "on_the_replaced_atom_when_undoped_percent": 5.3}, "scattering_potential_for_holes_eV_ang3": 98.0}, "r²SCAN, a meta-GGA": {"k_mesh": "6×6×6, shifted off Γ", "spin": "It was run without spin.", "outcome": "Each dopant gives 1 free hole to the host's valence band, or 9.0×10²⁰ cm⁻³.", "undoped_gap_eV": 1.208, "gap_change_eV": -0.095, "conduction_edge": {"shift_eV": 0.024, "weight_kept_percent": 100, "on_the_dopant_percent": 3.0}, "valence_edge": {"shift_eV": 0.119, "weight_kept_percent": 94, "on_the_dopant_percent": 8.2}, "free_holes": {"with_the_dopant": {"fermi_level_below_the_valence_edge_eV": 0.174, "fermi_level_below_the_conduction_edge_eV": 1.286, "absorption_edge's_rise_eV": 0.245, "optical_mass_in_electron_masses": 0.625, "unscreened_plasma_energy_eV": 1.41}, "undoped_in_a_uniform_background": {"gap_change_eV": 0.028, "fermi_level_below_the_valence_edge_eV": 0.196, "absorption_edge's_rise_eV": 0.39, "optical_mass_in_electron_masses": 0.636, "unscreened_plasma_energy_eV": 1.4}, "undoped_with_rigid_bands": {"fermi_level_below_the_valence_edge_eV": 0.198, "absorption_edge's_rise_eV": 0.364, "optical_mass_in_electron_masses": 0.63, "unscreened_plasma_energy_eV": 1.41, "states_at_the_fermi_level_per_eV_cm3": 7.1e+21}, "rigid_bands'_change_with_spin_orbit_coupling": {"fermi_level's_depth_eV": 0.146, "optical_mass_percent": 16}}, "band_at_the_fermi_surface": {"slope_over_the_undoped_band's": 1.01, "at_each_pair_of_k_points": [1.01, 1.01, 1.01, 1.01], "with_only_the_seven_nearest_put_down_to_the_array": 1.0, "with_the_array's_own_slowing": 0.93, "weight_kept_percent": 81, "on_the_dopant_percent": 11.0, "mostly_in_its_shell": "p", "on_the_replaced_atom_when_undoped_percent": 5.2}, "scattering_potential_for_holes_eV_ang3": 95.0}, "TASK, a meta-GGA made for band gaps": {"k_mesh": "6×6×6, shifted off Γ", "spin": "It was run without spin.", "outcome": "Each dopant gives 1 free hole to the host's valence band, or 9.0×10²⁰ cm⁻³.", "undoped_gap_eV": 1.981, "gap_change_eV": -0.106, "conduction_edge": {"shift_eV": 0.026, "weight_kept_percent": 100, "on_the_dopant_percent": 2.9}, "valence_edge": {"shift_eV": 0.132, "weight_kept_percent": 93, "on_the_dopant_percent": 8.9}, "free_holes": {"with_the_dopant": {"fermi_level_below_the_valence_edge_eV": 0.171, "fermi_level_below_the_conduction_edge_eV": 2.045, "absorption_edge's_rise_eV": 0.218, "optical_mass_in_electron_masses": 0.631, "unscreened_plasma_energy_eV": 1.41}, "undoped_in_a_uniform_background": {"gap_change_eV": 0.033, "fermi_level_below_the_valence_edge_eV": 0.198, "absorption_edge's_rise_eV": 0.384, "optical_mass_in_electron_masses": 0.64, "unscreened_plasma_energy_eV": 1.4}, "undoped_with_rigid_bands": {"fermi_level_below_the_valence_edge_eV": 0.199, "absorption_edge's_rise_eV": 0.353, "optical_mass_in_electron_masses": 0.634, "unscreened_plasma_energy_eV": 1.4, "states_at_the_fermi_level_per_eV_cm3": 7.1e+21}}, "band_at_the_fermi_surface": {"slope_over_the_undoped_band's": 1.0, "at_each_pair_of_k_points": [1.0, 1.01, 1.01, 1.0], "with_only_the_seven_nearest_put_down_to_the_array": 0.99, "with_the_array's_own_slowing": 0.92, "weight_kept_percent": 79, "on_the_dopant_percent": 12.0, "mostly_in_its_shell": "p", "on_the_replaced_atom_when_undoped_percent": 5.2}, "scattering_potential_for_holes_eV_ang3": 110.0}, "LAK, a meta-GGA made for gaps and bonding": {"k_mesh": "6×6×6, shifted off Γ", "spin": "It was run without spin.", "outcome": "Each dopant gives 1 free hole to the host's valence band, or 9.0×10²⁰ cm⁻³.", "undoped_gap_eV": 1.411, "gap_change_eV": -0.097, "conduction_edge": {"shift_eV": 0.028, "weight_kept_percent": 100, "on_the_dopant_percent": 3.0}, "valence_edge": {"shift_eV": 0.125, "weight_kept_percent": 94, "on_the_dopant_percent": 8.6}, "free_holes": {"with_the_dopant": {"fermi_level_below_the_valence_edge_eV": 0.171, "fermi_level_below_the_conduction_edge_eV": 1.485, "absorption_edge's_rise_eV": 0.238, "optical_mass_in_electron_masses": 0.633, "unscreened_plasma_energy_eV": 1.4}, "undoped_in_a_uniform_background": {"gap_change_eV": 0.014, "fermi_level_below_the_valence_edge_eV": 0.195, "absorption_edge's_rise_eV": 0.373, "optical_mass_in_electron_masses": 0.642, "unscreened_plasma_energy_eV": 1.39}, "undoped_with_rigid_bands": {"fermi_level_below_the_valence_edge_eV": 0.197, "absorption_edge's_rise_eV": 0.36, "optical_mass_in_electron_masses": 0.636, "unscreened_plasma_energy_eV": 1.4, "states_at_the_fermi_level_per_eV_cm3": 7.2e+21}}, "band_at_the_fermi_surface": {"slope_over_the_undoped_band's": 1.01, "at_each_pair_of_k_points": [1.0, 1.01, 1.01, 1.0], "with_only_the_seven_nearest_put_down_to_the_array": 0.99, "with_the_array's_own_slowing": 0.92, "weight_kept_percent": 80, "on_the_dopant_percent": 12.0, "mostly_in_its_shell": "p", "on_the_replaced_atom_when_undoped_percent": 5.2}, "scattering_potential_for_holes_eV_ang3": 97.0}, "agreement": "The methods agree on the number of free carriers. At the undoped lattice the gap narrows in HSE06, r²SCAN, TASK and LAK. Against the rigid bands', the optical mass changes by no more than 8% in HSE06, r²SCAN, TASK and LAK."}, "run_times": ["PBEsol relaxation of a doped cell in VASP, 6 runs (64 atoms): 353 to 1,644 s each on 8 vCPUs (AMD EPYC).", "r²SCAN relaxation of a doped cell in VASP, 2 runs (64 atoms): 592 to 3,065 s each on 32 vCPUs (AMD EPYC).", "r²SCAN relaxation of a doped cell in VASP (32 atoms): 403 s on 8 vCPUs (AMD EPYC).", "r²SCAN bands of the doped cell in VASP (32 atoms): 588 s on 16 vCPUs (AMD EPYC).", "r²SCAN stress of the doped cell in VASP (32 atoms): 1,304 s on 16 vCPUs (AMD EPYC).", "r²SCAN stress of the undoped cell in VASP (32 atoms): 718 s on 16 vCPUs (AMD EPYC).", "r²SCAN bands of the undoped cell in VASP (32 atoms): 352 s on 16 vCPUs (AMD EPYC).", "r²SCAN bands of the undoped cell with carriers in a uniform background in VASP (32 atoms): 607 s on 16 vCPUs (AMD EPYC).", "TASK bands of the doped cell in VASP (32 atoms): 614 s on 16 vCPUs (AMD EPYC).", "TASK bands of the undoped cell in VASP (32 atoms): 606 s on 16 vCPUs (AMD EPYC).", "TASK bands of the undoped cell with carriers in a uniform background in VASP (32 atoms): 573 s on 16 vCPUs (AMD EPYC).", "LAK bands of the doped cell in VASP (32 atoms): 712 s on 16 vCPUs (Intel Xeon).", "LAK bands of the undoped cell in VASP (32 atoms): 468 s on 16 vCPUs (AMD EPYC).", "LAK bands of the undoped cell with carriers in a uniform background in VASP (32 atoms): 771 s on 16 vCPUs (AMD EPYC).", "HSE06 bands of the doped cell in VASP (32 atoms): 1,227 s on 32 vCPUs (Intel Xeon).", "HSE06 bands of the undoped cell in VASP (32 atoms): 1,629 s on 32 vCPUs (AMD EPYC).", "HSE06 bands of the undoped cell with carriers in a uniform background in VASP (32 atoms): 2,031 s on 32 vCPUs (AMD EPYC)."]}